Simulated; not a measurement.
{"formula": "MgZn3S4", "space_group": "I-42m", "property": "infrared spectrum", "method": {"name": "r²SCAN, from the harmonic vibrations at Γ and the Born charges", "program": "dft", "known_error": "In our tests of r²SCAN on 200 measured infrared and Raman lines of 41 crystals, half of the frequencies were within 1.6% and nine in ten within 7%, soft ones worst, but no intensity was compared with a measurement."}, "notes": ["By symmetry, the optical modes are 2A1 + 2B1, seen in Raman spectra alone; 4B2 + 6E, seen in both Raman and infrared spectra; and A2, seen in neither.", "Only a few kinds of bond are examined in naming a mode's motion, so it may also stretch others.", "The lines are at their harmonic, transverse frequencies. Stability away from Γ wasn't calculated. Intensities are areas, averaged over directions and for a mole of the formula as it's written. A relative one has the largest as 100, and is null where symmetry forbids the line. Brackets give the direction of the field that is absorbed. Only the main shares of the kinetic energy are given.", "The remaining notes are on the crystal's structure and ground state.", "The gap in r²SCAN is typically 20 to 30% too narrow, by our tests."], "structure": {"cell": {"a": 5.459, "c": 10.907}, "sites": [["Mg", "2a", 0, 0, 0], ["Zn", "2b", 0, 0, 0.5], ["Zn", "4d", 0, 0.5, 0.25], ["S", "8i", 0.2423, 0.2423, 0.3718]], "relaxed_in": "r²SCAN", "starting_structure": "a calculated one from the Alexandria database"}, "values": {"infrared_active_lines": 10, "strongest_line_cm-1": 276, "its_intensity_km_per_mol": 1076, "total_intensity_km_per_mol": 2405, "highest_polar_longitudinal_frequency_cm-1": 395, "lines": [{"frequency_cm-1": 97, "symmetry": "E (⊥ c)", "relative_intensity": 0, "raman_active": true, "kinetic_energy": "Zn 76%, S 19%"}, {"frequency_cm-1": 102, "symmetry": "B1", "relative_intensity": null, "raman_active": true, "kinetic_energy": "Zn 89%"}, {"frequency_cm-1": 125, "symmetry": "B2 (∥ c)", "relative_intensity": 0, "raman_active": true, "kinetic_energy": "Zn 56%, S 22%, Mg 22%"}, {"frequency_cm-1": 130, "symmetry": "E (⊥ c)", "relative_intensity": 0, "raman_active": true, "kinetic_energy": "Zn 65%, S 23%"}, {"frequency_cm-1": 212, "symmetry": "E (⊥ c)", "relative_intensity": 4, "raman_active": true, "kinetic_energy": "Zn 64%, S 18%, Mg 18%"}, {"frequency_cm-1": 232, "symmetry": "B2 (∥ c)", "relative_intensity": 8, "raman_active": true, "kinetic_energy": "Zn 66%, S 21%"}, {"frequency_cm-1": 276, "symmetry": "E (⊥ c)", "relative_intensity": 100, "raman_active": true, "kinetic_energy": "S 72%, Zn 25%", "motion": "stretches Zn–S"}, {"frequency_cm-1": 292, "symmetry": "A1", "relative_intensity": null, "raman_active": true, "kinetic_energy": "S 100%"}, {"frequency_cm-1": 293, "symmetry": "B2 (∥ c)", "relative_intensity": 54, "raman_active": true, "kinetic_energy": "S 64%, Zn 21%", "motion": "stretches Zn–S"}, {"frequency_cm-1": 296, "symmetry": "A2", "relative_intensity": null, "raman_active": false, "kinetic_energy": "S 100%", "motion": "stretches Zn–S"}, {"frequency_cm-1": 306, "symmetry": "E (⊥ c)", "relative_intensity": 0, "raman_active": true, "kinetic_energy": "S 86%", "motion": "stretches Zn–S"}, {"frequency_cm-1": 319, "symmetry": "A1", "relative_intensity": null, "raman_active": true, "kinetic_energy": "S 100%", "motion": "stretches Zn–S"}, {"frequency_cm-1": 320, "symmetry": "B1", "relative_intensity": null, "raman_active": true, "kinetic_energy": "S 89%", "motion": "stretches Zn–S"}, {"frequency_cm-1": 353, "symmetry": "E (⊥ c)", "relative_intensity": 44, "raman_active": true, "kinetic_energy": "Mg 55%, S 45%", "motion": "stretches Mg–S"}, {"frequency_cm-1": 369, "symmetry": "B2 (∥ c)", "relative_intensity": 12, "raman_active": true, "kinetic_energy": "S 56%, Mg 44%", "motion": "stretches Mg–S"}]}, "ground_state": {"method": "r²SCAN", "program": "dft", "energy_above_hull_meV_per_atom": 17, "magnetic_order": "none"}, "notes_on_the_results": {"notes": ["The Born charges, as means over directions and each element's atoms, are 1.95 for Mg, 1.98 for Zn and −1.97 for S."]}, "run_times": {"this_property": ["r²SCAN DFPT Γ-point phonons, permittivity and Born charges with their ground state (8 atoms, 5×5×5 k-mesh, further k-points of its own for the field's response): 21 s on 16 vCPUs (AMD EPYC)."]}}